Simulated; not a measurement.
{"formula": "ZrCoBi", "space_group": "F-43m", "property": "Seebeck coefficient against doping and temperature", "of": {"carriers": "electrons"}, "method": {"name": "Boltzmann equation at a constant relaxation time, on r²SCAN's bands with spin–orbit coupling", "program": "The DFT code and BoltzTraP2 26.3.1"}, "notes": ["BoltzTraP2 interpolated the bands from 182 k-points that symmetry leaves distinct, and misses further points near the edges by about 1 meV.", "In an intermetallic compound of a transition metal, HSE06 can make the gap far too wide.", "Each mass is that of one parabolic band with as many electrons and the same conductivity or Seebeck coefficient. Those are of the electrons alone, and count the undoped crystal's own among them.", "While one sign of carrier conducts, the coefficient depends on how the relaxation time changes with energy, and not on its length. The second set of values has scattering in proportion to the density of states, which in doped crystals missed measurements by more, nearly always falling short, and sometimes had the wrong sign.", "Doping only moves the Fermi level in the static crystal's bands, which is crude at 10²¹ per cm³. Phonon drag and polarons are left out, and whether the crystal can be so doped or so heated isn't calculated."], "caution": "Some of these results are doubtful; see the notes after them.", "values": {"net_doping_per_cm3": [1e+18, 1e+19, 1e+20, 1e+21], "seebeck_coefficient_microvolt_per_K": {"300 K": [-677, -479, -282, -104], "600 K": [-756, -558, -360, -168], "900 K": [-361, -589, -404, -210]}, "seebeck_coefficient_with_scattering_by_density_of_states_microvolt_per_K": {"300 K": [-644, -446, -252, -85], "600 K": [-724, -526, -328, -142], "900 K": [-516, -563, -372, -180]}, "conductivity_over_relaxation_time_1e18_per_ohm_m_s": {"300 K": [0.017, 0.17, 1.8, 20], "600 K": [0.02, 0.2, 2.0, 21], "900 K": [0.043, 0.21, 2.1, 22]}, "undoped_seebeck_coefficient_microvolt_per_K": {"600 K": 32, "900 K": -37}, "undoped_seebeck_coefficient_with_scattering_by_density_of_states_microvolt_per_K": {"600 K": -208, "900 K": -306}, "undoped_conductivity_over_relaxation_time_1e18_per_ohm_m_s": {"600 K": 0.00055, "900 K": 0.037}, "undoped_carriers_of_each_sign_per_cm3": {"600 K": 1.4e+16, "900 K": 9.6e+17}, "fermi_level_above_the_conduction_band_bottom_eV": {"300 K": [-0.14, -0.08, -0.01, 0.09], "600 K": [-0.32, -0.21, -0.08, 0.07], "900 K": [-0.49, -0.35, -0.17, 0.04]}, "conductivity_mass_in_electron_masses": {"300 K": [1.6, 1.6, 1.6, 1.4], "600 K": [1.4, 1.4, 1.4, 1.3], "900 K": [1.4, 1.4, 1.4, 1.3]}, "seebeck_mass_in_electron_masses": {"300 K": [4.2, 4.1, 4.1, 3.8], "600 K": [3.8, 3.8, 3.8, 3.6], "900 K": [3.6, 3.6, 3.6, 3.5]}, "highest_power_factor_over_relaxation_time_1e10_W_per_m_K2_s": {"300 K": 22, "600 K": 60, "900 K": 95}, "doping_at_that_power_factor_per_cm3": {"300 K": 7e+20, "600 K": 1e+21, "900 K": 1e+21}, "seebeck_coefficient_at_that_power_factor_microvolt_per_K": {"300 K": -130, "600 K": -168, "900 K": -210}, "gap_of_these_bands_eV": 1.1}, "structure": {"cell": {"a": 6.184}, "sites": [["Zr", "4a", 0, 0, 0], ["Co", "4c", 0.25, 0.25, 0.25], ["Bi", "4b", 0.5, 0.5, 0.5]], "relaxed_in": "r²SCAN", "starting_structure": "a calculated one from the Materials Project"}, "ground_state": {"method": "r²SCAN", "program": "dft", "energy_above_hull_meV_per_atom": 0, "magnetic_order": "none"}, "notes_on_the_results": {"notes": ["The undoped crystal's own electrons and holes change the coefficient by 10 μV/K or more up to 10¹⁹ per cm³ at 900 K, and the second set's often at heavier doping and lower temperature too. Those values hang on the gap, and on giving electrons and holes the same relaxation time. HSE06 gives these bands a gap of 1.24 eV.", "The bands have a gap of 1.10 eV, against a gap of 1.14 eV without spin–orbit coupling.", "Within 0.3 eV of their bottom, the conduction bands have minima at X (3 valleys). Valleys with a barrier of under 15 meV between them count as one.", "The undoped values hang on the gap, and the coefficient above all on the assumption that electrons and holes have the same relaxation time. At 600 K the two sets disagree even in its sign, so the bands alone don't settle it. At 600 K they hold only for a perfect crystal, since a real one's defects can outnumber so few carriers. At 600 K the coefficient can be tens of μV/K off, since the sums count no state over 18 kT from the Fermi level. At 300 K the gap is too wide for the sums to give them.", "The highest power factor is sought among the dopings of 10¹⁷ to 10²¹ per cm³ that give the coefficient the carriers' own sign, and leave the Fermi level within 0.5 eV of the gap. At 600 and 900 K it is still rising at one of those limits.", "The remaining notes are on the crystal's structure and ground state.", "Spin–orbit coupling narrows the gap in r²SCAN little, if at all. In our tests on such compounds of Pb, Bi or Po, that gap was typically 20 to 30% narrower than HSE06's, which may itself be too wide."], "on_the_method": {"known_error": "In our only tests with gaps over 1 eV in r²SCAN, on three oxides and TiCoSb, whose gaps reach 2.2 eV, it fell short of all 14 measured coefficients, typically by a third."}}, "run_times": {"this_property": ["r²SCAN+SOC single point with band energies, 3 runs (3 atoms, 6×6×6 k-mesh): from 13 s (bands at 35 k-points) to 30 s (bands at 149 k-points) on 4 vCPUs (AMD EPYC), summing to 56 s.", "BoltzTraP2, band interpolation and Boltzmann transport (3 atoms, 16 bands, 182 irreducible k-points): 21 s on 4 vCPUs (AMD EPYC).", "BoltzTraP2, band interpolation and search for valleys (3 atoms, 16 bands, 182 irreducible k-points): 8 s on 4 vCPUs (AMD EPYC).", "Together these used 5.7 vCPU-minutes."]}}